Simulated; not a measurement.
{"formula": "WSe2", "space_group": "P6_3/mmc", "property": "the optical frequencies, with the atoms that move in each", "method": {"name": "lattice dynamics at Γ, starting from the crystal as relaxed in optB86b-vdW", "program": "VASP 6.6.1", "run_in": "optB86b-vdW", "as_run": ["VASP calculated the vibrations at Γ from displacements in optB86b-vdW, for the relaxed crystal."], "in_general": "The harmonic frequencies at the zone centre of the primitive cell are calculated in the ground state's own method and magnetic order, for a metal or an insulator. They leave out the longitudinal shift, anharmonicity and the rest of the zone, so they can't show that a crystal is stable. Against 15 or more crystals' measurements, r²SCAN's and HSE06's highest frequency was typically 2 or 3% off, more if soft. Our DFT code gives the force constants, or VASP the forces on displaced atoms, from which our own scripts take them. The scripts impose the crystal's symmetry and the acoustic sum rule, and find the modes."}, "notes": ["VASP calculated the vibrations at Γ from displacements in optB86b-vdW, for the relaxed crystal."], "values": {"lowest_optical_vibration_at_Γ_in_cm⁻¹": 22, "highest_vibration_at_Γ_without_the_longitudinal_shift_in_cm⁻¹": 301}, "structure": {"cell": {"a": 3.3, "c": 13.121}, "sites": [["W", "2c", "1/3", "2/3", 0.25], ["Se", "4f", "1/3", "2/3", 0.6215]], "relaxed_in": "optB86b-vdW", "starting_structure": "a measured one from the Crystallography Open Database"}, "notes_on_the_results": {"notes": ["Optical vibrations at Γ in cm⁻¹, each with the element that has the largest share of its kinetic energy: 22 (×2, 54% W), 37 (55% W), 169 (×2, 100% Se), 170 (×2, 100% Se), 239 (×2, 54% Se), 239 (×2, 54% Se), 242 (100% Se), 246 (100% Se), 299 (54% Se), 301 (55% Se). In a polar crystal these are the transverse frequencies.", "Each element's frequency in cm⁻¹, if one of its atoms moved in every primitive cell, all in step, with the other atoms held, as a root mean square over sites and directions: W 178 and Se 195. That leaves out the forces between an atom and its own copies, the nearest 3.3 Å away, so an atom that moved alone could be far faster. The root mean square of all the frequencies at Γ, with the three acoustic ones as zero, is 189 cm⁻¹."]}, "run_times": {"this_calculation": ["VASP, optB86b-vdW forces in one displaced cell for Γ phonons, 4 runs (6 atoms, 128 k-points): 48 s to 1.8 min each on 16 vCPUs, summing to 4.9 min."]}}